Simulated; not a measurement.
{"formula": "MgUB2O7", "space_group": "Pbcm", "property": "spin–orbit splittings at the band edges", "method": {"name": "r²SCAN with spin–orbit coupling", "program": "dft", "known_error": "In our tests on 11 semiconductors with no atom heavier than tellurium, r²SCAN's split-off energies were typically 5% under the measured ones (in Carrier and Wei, arXiv:cond-mat/0403409), while its gaps are usually too narrow, and its spin splittings have had only one test against measurement (Sakano et al., arXiv:1205.3005)."}, "notes": ["The bands, and so the gap, were made self-consistent with spin–orbit coupling, with no atom moved.", "The crystal has an inversion, which with time reversal keeps every level twofold, so no band's spins are split.", "Coordinates of k are in the reciprocal axes of the conventional cell.", "The remaining notes are on the crystal's structure and ground state.", "Where empty 5f levels set the gap, that in r²SCAN can be far narrower than a hybrid functional's, and we haven't tested it against measurement.", "With spin–orbit coupling a gap in r²SCAN is usually too narrow, so it needn't be nearer the real one than the gap without."], "caution": "The crystal's structure or ground state is in some doubt; see the notes after the results.", "values": {"r²SCAN_gap_without_the_coupling_eV": 2.6, "r²SCAN_gap_with_the_coupling_eV": 2.28, "valence_top_at": "Γ", "conduction_bottom_at": "zone-boundary point k = (0.5, 0, 0)", "valence_spin_splitting_meV": 0, "valence_spin_splitting_coefficient_α_eV_Å": 0, "conduction_spin_splitting_meV": 0, "conduction_spin_splitting_coefficient_α_eV_Å": 0}, "structure": {"cell": {"a": 7.345, "b": 9.777, "c": 7.888}, "sites": [["Mg", "4d", 0.2347, 0.0485, 0.25], ["U", "4d", 0.2233, 0.4478, 0.25], ["B", "4d", 0.129, 0.7419, 0.25], ["B", "4d", 0.4686, 0.7879, 0.25], ["O", "4d", 0.0189, 0.6317, 0.25], ["O", "4d", 0.0756, 0.8729, 0.25], ["O", "4d", 0.3157, 0.7024, 0.25], ["O", "4d", 0.3613, 0.2331, 0.25], ["O", "4d", 0.4567, 0.9265, 0.25], ["O", "8e", 0.2266, 0.0498, 0.5207]], "relaxed_in": "r²SCAN", "starting_structure": "a measured one from the Crystallography Open Database"}, "ground_state": {"method": "r²SCAN", "program": "dft", "energy_above_hull_meV_per_atom": 0, "magnetic_order": "none"}, "notes_on_the_results": {"notes": ["Without the coupling, neither edge is a threefold level that lies clear of the other bands, so no split-off energy is given.", "The remaining notes are on the crystal's structure and ground state.", "The ground state's band edges weren't searched for again with spin–orbit coupling, so its gap with that may be too wide."]}, "run_times": {"this_property": ["r²SCAN+SOC single point with band energies (44 atoms, 3×3×3 k-mesh, with a search for the band edges over many further k-points): 37 s on 16 vCPUs (AMD EPYC)."]}}